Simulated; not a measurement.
{"formula": "Zn(BF4)2", "space_group": "C2/c", "property": "surface energy and band edges", "of": {"face": "(1 0 0)", "termination": "F, with F at 0.18 Å and BF at 0.67 Å beneath it as cut"}, "method": {"name": "r²SCAN+rVV10 on a slab, with HSE06 for the band edges that are marked so", "program": "dft", "known_error": "In our tests on ten faces, ionisation energies were on average 0.4 eV off in HSE06 and 0.8 in r²SCAN, and up to 1.1 and 1.7 too low (MgO), and seven faces' affinities 0.3 and 0.4 eV off on average, and up to 0.9 and 1.2; the surface energy is untested."}, "notes": ["Layers, chains or molecules can stay where the learned potential left them, with forces under the limit, so the outer atoms' moves are unsure.", "The cut breaks no bond between nearest neighbours.", "The slab is bare and stoichiometric. A learned potential (PET-OMat) chose its cut and starting positions, from which r²SCAN+rVV10 relaxed it, with its middle held. A reconstruction may have been missed.", "The remaining notes are on the crystal's structure and ground state.", "The gap of a halide in r²SCAN+rVV10 is typically 25 to 35% too narrow, by our tests."], "caution": "Some of these results are doubtful; see the notes after them.", "structure": {"cell": {"a": 12.189, "b": 6.234, "c": 8.811, "beta": 131.39}, "sites": [["Zn", "4e", 0, -0.0259, 0.25], ["B", "8f", 0.0929, 0.258, 0.537], ["F", "8f", 0.0534, 0.2255, 0.1468], ["F", "8f", 0.096, 0.2344, 0.7019], ["F", "8f", 0.1675, 0.0789, 0.5389], ["F", "8f", 0.1484, 0.4477, 0.5459]], "relaxed_in": "r²SCAN+rVV10", "starting_structure": "a calculated one from the Alexandria database", "slab": {"atoms": 110, "thickness_A": 22.9, "surface_cell": {"a": 6.23, "b": 8.81, "gamma": 90.0}}}, "values": {"surface_energy_J_per_m2": 0.11, "ionisation_energy_eV": 10.41, "electron_affinity_eV": 3.29, "ionisation_energy_hse06_eV": 11.69, "electron_affinity_hse06_eV": 2.81, "gap_at_face_eV": 7.12, "tensile_surface_stress_averaged_over_directions_N_per_m": 0.1, "outer_atoms_move_out_from_slab_middle_A": {"F": 0.02}}, "ground_state": {"method": "r²SCAN+rVV10", "program": "dft", "energy_above_hull_meV_per_atom": 40, "magnetic_order": "none"}, "notes_on_the_results": {"notes": ["The gap is wider than any in our tests, so the band edges may be off by more than in those.", "The remaining notes are on the crystal's structure and ground state.", "The crystal lies 40 meV per atom above another structure of this formula, one from our own calculations in space group P-3."]}, "run_times": {"this_property": ["The learned potential PET-OMat, first guess at the structure, which DFT may not use (22 atoms): 12 s on 4 vCPUs (Intel Xeon).", "The learned potential PET-OMat, screening and relaxations of candidate slabs, 4 runs: from 3.4 min (at most 128 atoms, 1 face) to 10 min (at most 128 atoms, 13 faces) on 16 vCPUs (AMD EPYC), summing to 23 min.", "r²SCAN+rVV10 relaxation in a fixed cell, 6 runs (cell with vacuum): from 21 s (44 atoms, 9 k-points, 6 steps) to 55 s (132 atoms, 4 k-points, 6 steps) on 16 vCPUs (AMD EPYC), summing to 3.4 min.", "r²SCAN+rVV10 single point, 11 runs: from 7 s (22 atoms, 72 k-points) to 44 s (132 atoms, 9 k-points, cell with vacuum) on 16 vCPUs, summing to 3.7 min.", "r²SCAN+rVV10 single point (22 atoms, 45 k-points): 8 s on 4 vCPUs (AMD EPYC).", "r²SCAN+rVV10 single point with band energies, 3 runs (cell with vacuum): from 31 s (66 atoms, 9 k-points, bands at 20 k-points) to 78 s (132 atoms, 9 k-points, bands at 17 k-points) on 16 vCPUs (AMD EPYC), summing to 3.0 min.", "r²SCAN+rVV10 single point with band energies, 2 runs (22 atoms, bands at 1 k-point): 5 s (3×3×3 k-mesh) and 5 s (36 k-points) on 4 vCPUs (AMD EPYC).", "HSE06 single point with band energies (22 atoms, 3×3×3 k-mesh, bands at 1 k-point): 16 s on 16 vCPUs (Intel Xeon).", "HSE06 single point, 3 runs (4 k-points, cell with vacuum): from 31 s (44 atoms) to 1.9 min (88 atoms) on 16 vCPUs (AMD EPYC), summing to 3.0 min.", "Together these used 9.8 vCPU-hours.", "These runs were for 3 cuts of its faces together."]}}